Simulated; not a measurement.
{"formula": "Ti12CuAl3", "space_group": "P4/mmm", "property": "relaxed structure and formation energy", "method": {"name": "r²SCAN", "program": "dft", "known_error": "On alloys and other crystals with few anions or none in our tests, it missed measured formation enthalpies by 0.05 eV per atom and volumes by 1.5% on average. Its competing phases and elements may have used any of our builds. Put on one zero, their energies agreed within 0.13 meV per atom in nine of ten, but about one magnetic run in fifty ended in another state."}, "notes": ["A learned potential took the relaxation's first steps, and DFT finished it. No distortion of lower symmetry was looked for, except any that an order of spins or orbitals brings, so the crystal may be unstable against one.", "The hull is built from a list of measured and predicted phases of these elements, in the same method. Most of those were relaxed by a learned potential and then loosely by DFT, which in a few left the potential's cell as it was.", "In our tests the cohesive energies of 22 transition metals missed by 0.4 eV per atom on average, and a compound carries its elements' errors in proportion.", "The states at the Fermi level are averaged over about 0.1 eV.", "A label such as Ti1 counts that element's sites, in the structure's order.", "The formation energy is relative to ω-Ti (lower in r²SCAN than its usual form), fcc Cu and fcc Al.", "Our list of phases has no other structure of this formula, so none was compared.", "r²SCAN can give a metal moments that are too large, or that the real one lacks, and can choose the wrong order."], "caution": "Some of these results are doubtful; see the notes after them.", "values": {"formation_energy_eV_per_atom": -0.199, "energy_above_hull_meV_per_atom": 44, "cohesive_energy_eV_per_atom": 4.63, "band_gap_eV": 0.0, "states_at_fermi_level_per_eV_per_atom": 0.88, "unenhanced_sommerfeld_coefficient_mJ_per_K2_per_mol_of_atoms": 2.08, "density_g_per_cm3": 4.56, "volume_Å3_per_atom": 16.35, "magnetic_order": "antiferromagnetic", "kind_of_order_is_decided_in_this_method": true, "net_moment_μB_per_formula_unit": 0.0, "dimensions_of_bonding": 3, "is_polar": false, "nearest_neighbours_Å": {"Ti–Cu": 2.82, "Ti–Ti": 2.82, "Ti–Al": 2.84}, "neighbours": {"Ti1": "8 Ti at 2.82 Å and 4 Cu at 2.85 Å [cuboctahedron]", "Ti2, Ti3 and Ti5": "4 Al at 2.85 to 2.88 Å and 8 Ti at 2.83 to 2.89 Å [cuboctahedron]", "Ti4": "8 Ti (2 at 2.82, 2 at 2.83 and 4 at 2.85 Å), 2 Cu at 2.82 Å and 2 Al at 2.84 Å [cuboctahedron]", "Cu": "12 Ti (8 at 2.82 and 4 at 2.85 Å) [cuboctahedron]", "Al1 and Al2": "12 Ti at 2.84 to 2.88 Å [cuboctahedron]"}, "shortest_distances_of_other_pairs_Å": {"Cu–Al": 3.97}, "lowest_mixture_of_other_formulas": [{"formula": "Ti3Al", "space_group": "P6_3/mmc", "share_of_atoms": 0.75, "formation_energy_eV_per_atom": -0.296, "structure_is_from": "the Materials Project"}, {"formula": "Ti2Cu", "space_group": "I4/mmm", "share_of_atoms": 0.188, "formation_energy_eV_per_atom": -0.117, "structure_is_from": "the Materials Project"}, {"formula": "Ti", "share_of_atoms": 0.062}], "energy_above_that_mixture_meV_per_atom": 44}, "structure": {"cell": {"a": 4.026, "c": 16.133}, "sites": [["Ti", "1a", 0, 0, 0], ["Ti", "1b", 0, 0, 0.5], ["Ti", "2g", 0, 0, 0.2455], ["Ti", "4i", 0, 0.5, 0.122], ["Ti", "4i", 0, 0.5, 0.3741], ["Cu", "1c", 0.5, 0.5, 0], ["Al", "1d", 0.5, 0.5, 0.5], ["Al", "2h", 0.5, 0.5, 0.2461]], "relaxed_in": "r²SCAN", "before_relaxation": {"source": "a calculated one from the Alexandria database", "space_group": "P4/mmm", "cell": {"a": 4.032, "c": 16.114}, "sites": [["Ti", "1a", 0, 0, 0], ["Ti", "1b", 0, 0, 0.5], ["Ti", "2g", 0, 0, 0.2467], ["Ti", "4i", 0, 0.5, 0.1225], ["Ti", "4i", 0, 0.5, 0.3743], ["Cu", "1c", 0.5, 0.5, 0], ["Al", "1d", 0.5, 0.5, 0.5], ["Al", "2h", 0.5, 0.5, 0.247]]}}, "notes_on_the_results": {"notes": ["In its magnetic order, a distortion strains the crystal by up to 0.3%, which is averaged out in the structure that is given."]}, "run_times": {"relaxation_and_ground_state": ["The learned potential PET-MAD, first guess at the structure, which DFT may not use (16 atoms): 12 s on 4 vCPUs (Intel Xeon).", "r²SCAN single point, 2 runs (16 atoms): 15 s (196 k-points, light settings) and 20 s (32 k-points, spin-polarised) on 4 vCPUs (AMD EPYC).", "r²SCAN single point, 11 runs (spin-polarised): from 15 s (16 atoms, 196 k-points, light settings) to 2.4 min (32 atoms, 396 k-points) on 16 vCPUs (AMD EPYC), summing to 7.7 min.", "r²SCAN relaxation, 2 runs (spin-polarised, 4 steps): 23 s (16 atoms, 243 k-points) and 82 s (32 atoms, 80 k-points) on 16 vCPUs (AMD EPYC).", "r²SCAN single point with band energies (32 atoms, 396 k-points, bands at 114 k-points, spin-polarised): 3.6 min on 16 vCPUs (AMD EPYC).", "Together these used 3.5 vCPU-hours."]}}